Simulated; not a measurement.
{"formula": "CdZnSe2", "space_group": "P-4m2", "property": "Bader charges", "method": {"name": "r²SCAN+rVV10, with Bader's analysis of the density", "program": "our DFT code", "known_error": "In our tests on over 100 crystals, our DFT code's and VASP's mean charges of an element differed by 0.01 e in the median, and by about 0.3 e at most, in perchlorates, where our DFT code's match a calculation with all the electrons."}, "notes": ["A Bader charge is not an oxidation state: in a salt it's usually smaller, and in an alloy it also counts how the atoms share the space.", "Our own script averages the atoms' charges, and gives any maximum of the density on a bond between two like atoms of a non-metal or metalloid to those atoms.", "The remaining notes are on the crystal's structure and ground state.", "The gap in r²SCAN+rVV10 is typically 20 to 30% too narrow, by our tests."], "structure": {"cell": {"a": 4.125, "c": 5.939}, "sites": [["Cd", "1a", 0, 0, 0], ["Zn", "1c", 0.5, 0.5, 0.5], ["Se", "2g", 0, 0.5, 0.2739]], "relaxed_in": "r²SCAN+rVV10", "starting_structure": "a calculated one from the Materials Project"}, "values": {"mean_charges_e": {"Cd": 0.8, "Zn": 0.84, "Se": -0.82}, "mean_basin_volumes_Å3": {"Cd": 21.6, "Zn": 14.9, "Se": 32.3}}, "ground_state": {"method": "r²SCAN+rVV10", "program": "our DFT code", "energy_above_hull_meV_per_atom": 14, "magnetic_order": "none"}, "notes_on_the_results": {"notes": ["The remaining notes are on the crystal's structure and ground state.", "Another structure of this formula, one built by analogy in space group I-42d, lies 10 meV per atom below the crystal."]}, "run_times": {"this_property": ["Our DFT code, r²SCAN+rVV10 single point with Bader charges (4 atoms, 392 k-points): 6 s on 4 vCPUs (AMD EPYC)."]}}